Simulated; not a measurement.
{"formula": "BiVO3", "space_group": "P2_1/c", "property": "infrared spectrum", "method": {"name": "r²SCAN+U (U = 1 eV on V), from the harmonic vibrations at Γ and the Born charges, with those charges from Berry phases, and with the electronic permittivity in HSE06", "program": "dft", "known_error": "In our tests of r²SCAN on 200 measured infrared and Raman lines of 41 crystals, half of the frequencies were within 1.6% and nine in ten within 7%, soft ones worst, but no intensity was compared with a measurement; none of those tests was on a magnet."}, "notes": ["In our tests HSE06's electronic permittivity was 5% below the measured one in MnO, and 7 to 25% below PBEsol+U's in four oxides.", "By symmetry, the optical modes are 12Ag + 12Bg, seen in Raman spectra alone; and 17Au + 16Bu, seen in infrared spectra alone.", "The lines are at their harmonic, transverse frequencies. Stability away from Γ wasn't calculated. Intensities are areas, averaged over directions and for a mole of the formula as it's written. A relative one has the largest as 100, and is null where symmetry forbids the line. Brackets give the direction of the field that is absorbed. Only the main shares of the kinetic energy are given. A line with no motion named may still stretch bonds.", "The values leave out spin–orbit coupling.", "The remaining notes are on the crystal's structure and ground state.", "In our tests on oxides, the gap in r²SCAN with a U missed measured ones by 0.5 eV on average, and was about as often too wide as too narrow.", "r²SCAN+U can choose the wrong magnetic order, or give one to a crystal that really has none.", "With a U, an order of the d orbitals can distort a crystal far more than it really does."], "caution": "Some of these results are doubtful; see the notes after them.", "structure": {"cell": {"a": 5.436, "b": 5.613, "c": 9.547, "beta": 124.39}, "sites": [["Bi", "4e", 0.2383, 0.0453, 0.7451], ["V", "2a", 0, 0, 0], ["V", "2d", 0.5, 0, 0.5], ["O", "4e", 0.1417, 0.2005, 0.4566], ["O", "4e", 0.2569, 0.7025, 0.4539], ["O", "4e", 0.3513, 0.0267, 0.2553]], "relaxed_in": "r²SCAN+U (U = 1 eV on V)", "starting_structure": "a calculated one from the Materials Project"}, "values": {"infrared_active_lines": 33, "strongest_line_cm-1": 385, "its_intensity_km_per_mol": 745, "total_intensity_km_per_mol": 6072, "highest_polar_longitudinal_frequency_cm-1": 652, "lines": [{"frequency_cm-1": 44, "symmetry": "Bu (⊥ b)", "relative_intensity": 79, "raman_active": false, "kinetic_energy": "O 52%, Bi 33%, V 15%"}, {"frequency_cm-1": 54, "symmetry": "Ag", "relative_intensity": null, "raman_active": true, "kinetic_energy": "Bi 93%"}, {"frequency_cm-1": 61, "symmetry": "Au (∥ b)", "relative_intensity": 0, "raman_active": false, "kinetic_energy": "Bi 98%"}, {"frequency_cm-1": 68, "symmetry": "Bg", "relative_intensity": null, "raman_active": true, "kinetic_energy": "Bi 98%"}, {"frequency_cm-1": 73, "symmetry": "Ag", "relative_intensity": null, "raman_active": true, "kinetic_energy": "Bi 97%"}, {"frequency_cm-1": 84, "symmetry": "Au (∥ b)", "relative_intensity": 0, "raman_active": false, "kinetic_energy": "Bi 86%"}, {"frequency_cm-1": 86, "symmetry": "Bu (⊥ b)", "relative_intensity": 13, "raman_active": false, "kinetic_energy": "Bi 82%"}, {"frequency_cm-1": 97, "symmetry": "Ag", "relative_intensity": null, "raman_active": true, "kinetic_energy": "Bi 91%"}, {"frequency_cm-1": 102, "symmetry": "Bg", "relative_intensity": null, "raman_active": true, "kinetic_energy": "Bi 97%"}, {"frequency_cm-1": 116, "symmetry": "Au (∥ b)", "relative_intensity": 82, "raman_active": false, "kinetic_energy": "O 49%, Bi 29%, V 22%"}, {"frequency_cm-1": 116, "symmetry": "Bu (⊥ b)", "relative_intensity": 67, "raman_active": false, "kinetic_energy": "O 49%, Bi 30%, V 21%"}, {"frequency_cm-1": 129, "symmetry": "Bg", "relative_intensity": null, "raman_active": true, "kinetic_energy": "Bi 92%"}, {"frequency_cm-1": 148, "symmetry": "Au (∥ b)", "relative_intensity": 2, "raman_active": false, "kinetic_energy": "O 55%, V 42%"}, {"frequency_cm-1": 182, "symmetry": "Bu (⊥ b)", "relative_intensity": 3, "raman_active": false, "kinetic_energy": "V 72%, O 26%"}, {"frequency_cm-1": 192, "symmetry": "Bg", "relative_intensity": null, "raman_active": true, "kinetic_energy": "O 96%"}, {"frequency_cm-1": 209, "symmetry": "Ag", "relative_intensity": null, "raman_active": true, "kinetic_energy": "O 93%"}, {"frequency_cm-1": 225, "symmetry": "Au (∥ b)", "relative_intensity": 3, "raman_active": false, "kinetic_energy": "V 72%, O 27%"}, {"frequency_cm-1": 226, "symmetry": "Bu (⊥ b)", "relative_intensity": 0, "raman_active": false, "kinetic_energy": "O 89%"}, {"frequency_cm-1": 237, "symmetry": "Bg", "relative_intensity": null, "raman_active": true, "kinetic_energy": "O 99%"}, {"frequency_cm-1": 240, "symmetry": "Au (∥ b)", "relative_intensity": 0, "raman_active": false, "kinetic_energy": "V 50%, O 49%"}, {"frequency_cm-1": 253, "symmetry": "Au (∥ b)", "relative_intensity": 19, "raman_active": false, "kinetic_energy": "O 65%, V 35%"}, {"frequency_cm-1": 261, "symmetry": "Ag", "relative_intensity": null, "raman_active": true, "kinetic_energy": "O 91%"}, {"frequency_cm-1": 262, "symmetry": "Bu (⊥ b)", "relative_intensity": 36, "raman_active": false, "kinetic_energy": "O 52%, V 44%"}, {"frequency_cm-1": 281, "symmetry": "Ag", "relative_intensity": null, "raman_active": true, "kinetic_energy": "O 99%"}, {"frequency_cm-1": 286, "symmetry": "Au (∥ b)", "relative_intensity": 43, "raman_active": false, "kinetic_energy": "O 66%, V 32%"}, {"frequency_cm-1": 292, "symmetry": "Bu (⊥ b)", "relative_intensity": 32, "raman_active": false, "kinetic_energy": "V 58%, O 39%"}, {"frequency_cm-1": 303, "symmetry": "Au (∥ b)", "relative_intensity": 55, "raman_active": false, "kinetic_energy": "V 65%, O 30%"}, {"frequency_cm-1": 316, "symmetry": "Ag", "relative_intensity": null, "raman_active": true, "kinetic_energy": "O 99%"}, {"frequency_cm-1": 317, "symmetry": "Bu (⊥ b)", "relative_intensity": 3, "raman_active": false, "kinetic_energy": "V 87%"}, {"frequency_cm-1": 318, "symmetry": "Bg", "relative_intensity": null, "raman_active": true, "kinetic_energy": "O 99%"}, {"frequency_cm-1": 321, "symmetry": "Au (∥ b)", "relative_intensity": 3, "raman_active": false, "kinetic_energy": "V 72%, O 24%"}, {"frequency_cm-1": 335, "symmetry": "Bu (⊥ b)", "relative_intensity": 10, "raman_active": false, "kinetic_energy": "V 71%, O 28%"}, {"frequency_cm-1": 337, "symmetry": "Au (∥ b)", "relative_intensity": 0, "raman_active": false, "kinetic_energy": "V 54%, O 45%"}, {"frequency_cm-1": 341, "symmetry": "Bg", "relative_intensity": null, "raman_active": true, "kinetic_energy": "O 96%"}, {"frequency_cm-1": 348, "symmetry": "Bu (⊥ b)", "relative_intensity": 11, "raman_active": false, "kinetic_energy": "V 81%", "motion": "stretches V–O"}, {"frequency_cm-1": 349, "symmetry": "Au (∥ b)", "relative_intensity": 0, "raman_active": false, "kinetic_energy": "O 65%, V 33%"}, {"frequency_cm-1": 350, "symmetry": "Bg", "relative_intensity": null, "raman_active": true, "kinetic_energy": "O 99%"}, {"frequency_cm-1": 376, "symmetry": "Ag", "relative_intensity": null, "raman_active": true, "kinetic_energy": "O 100%"}, {"frequency_cm-1": 377, "symmetry": "Bu (⊥ b)", "relative_intensity": 73, "raman_active": false, "kinetic_energy": "O 72%, V 28%"}, {"frequency_cm-1": 385, "symmetry": "Bu (⊥ b)", "relative_intensity": 100, "raman_active": false, "kinetic_energy": "O 60%, V 40%", "motion": "stretches V–O"}, {"frequency_cm-1": 395, "symmetry": "Ag", "relative_intensity": null, "raman_active": true, "kinetic_energy": "O 100%"}, {"frequency_cm-1": 399, "symmetry": "Au (∥ b)", "relative_intensity": 1, "raman_active": false, "kinetic_energy": "O 63%, V 36%"}, {"frequency_cm-1": 437, "symmetry": "Bu (⊥ b)", "relative_intensity": 2, "raman_active": false, "kinetic_energy": "O 96%", "motion": "stretches V–O"}, {"frequency_cm-1": 448, "symmetry": "Au (∥ b)", "relative_intensity": 22, "raman_active": false, "kinetic_energy": "O 94%", "motion": "stretches V–O"}, {"frequency_cm-1": 468, "symmetry": "Bu (⊥ b)", "relative_intensity": 14, "raman_active": false, "kinetic_energy": "O 88%", "motion": "stretches V–O"}, {"frequency_cm-1": 472, "symmetry": "Ag", "relative_intensity": null, "raman_active": true, "kinetic_energy": "O 100%", "motion": "stretches V–O"}, {"frequency_cm-1": 476, "symmetry": "Bg", "relative_intensity": null, "raman_active": true, "kinetic_energy": "O 100%"}, {"frequency_cm-1": 477, "symmetry": "Au (∥ b)", "relative_intensity": 31, "raman_active": false, "kinetic_energy": "O 85%", "motion": "stretches V–O"}, {"frequency_cm-1": 482, "symmetry": "Bg", "relative_intensity": null, "raman_active": true, "kinetic_energy": "O 100%", "motion": "stretches V–O"}, {"frequency_cm-1": 485, "symmetry": "Bu (⊥ b)", "relative_intensity": 38, "raman_active": false, "kinetic_energy": "O 91%", "motion": "stretches V–O"}, {"frequency_cm-1": 493, "symmetry": "Au (∥ b)", "relative_intensity": 5, "raman_active": false, "kinetic_energy": "O 85%, V 15%", "motion": "stretches V–O"}, {"frequency_cm-1": 509, "symmetry": "Bu (⊥ b)", "relative_intensity": 36, "raman_active": false, "kinetic_energy": "O 92%", "motion": "stretches V–O"}, {"frequency_cm-1": 511, "symmetry": "Ag", "relative_intensity": null, "raman_active": true, "kinetic_energy": "O 100%", "motion": "stretches V–O"}, {"frequency_cm-1": 516, "symmetry": "Au (∥ b)", "relative_intensity": 30, "raman_active": false, "kinetic_energy": "O 79%, V 21%", "motion": "stretches V–O"}, {"frequency_cm-1": 591, "symmetry": "Bg", "relative_intensity": null, "raman_active": true, "kinetic_energy": "O 99%", "motion": "stretches V–O"}, {"frequency_cm-1": 607, "symmetry": "Bg", "relative_intensity": null, "raman_active": true, "kinetic_energy": "O 100%", "motion": "stretches V–O"}, {"frequency_cm-1": 624, "symmetry": "Ag", "relative_intensity": null, "raman_active": true, "kinetic_energy": "O 100%", "motion": "stretches V–O"}]}, "ground_state": {"method": "r²SCAN+U", "program": "dft", "energy_above_hull_meV_per_atom": 57, "magnetic_order": "antiferromagnetic"}, "notes_on_the_results": {"notes": ["The second strongest line, at 116 cm⁻¹, is 82% as strong as the strongest, so a small error could make them change places.", "The Born charges, as means over directions and each element's atoms, are 5.06 for Bi, 3.74 for V and −2.93 for O.", "The polar mode at 44 cm⁻¹ is so soft that a small error in the forces would move it far.", "The remaining notes are on the crystal's structure and ground state.", "The crystal's relaxation began in space group Pnma with 20 atoms in the primitive cell, and didn't keep that symmetry.", "Another structure of this formula, one built by analogy with a form of BiCrO₃, in space group C2/c, lies 9 meV per atom below the crystal."]}, "run_times": {"this_property": ["r²SCAN+U finite-difference Γ-point phonons with their ground state, 2 runs (20 atoms, spin-polarised): 48 min (96 k-points) and 2.7 h (378 k-points) on 16 vCPUs (AMD EPYC).", "r²SCAN+U single point with Berry-phase polarisation, 31 runs (20 atoms, 245 k-points, spin-polarised): 3.0 to 5.5 min each on 16 vCPUs (AMD EPYC), summing to 2.2 h.", "HSE06 single point (20 atoms, 36 k-points, spin-polarised): 14 min on 16 vCPUs (AMD EPYC).", "HSE06 DFPT permittivity and Born charges with their ground state (20 atoms, 36 k-points, spin-polarised): 47 min on 32 vCPUs (AMD EPYC).", "Together these used 121 vCPU-hours."]}}